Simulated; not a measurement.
{"material": "amorphous Si₀.₆Sr₀.₄O₁.₆ on 4H-SiC", "family": "amorphous insulators on GaN and silicon carbide", "design": {"channel": "4H-SiC", "host": "Si", "guest": "Sr", "share": 0.4, "nitrogen": 0}, "what": "one periodic stack of amorphous Si₀.₆Sr₀.₄O₁.₆ and 4H-SiC(0001), with two interfaces", "formula": "Sr16C120H24O76Si144", "method": "Quenched from the melt with the learned potential PET-MAD, and partly relaxed in r²SCAN with the channel's inner planes held. The barriers use this stack's line-up, HSE06 edges for the channel, and dielectric-dependent PBE0 edges for the vibrating glass. The channel is two mirrored halves, whose backs are capped with hydrogen and face each other across a gap.", "check_against_measurements": {"summary": "Barriers for holes were compared with 18 photoemission values from three groups, mostly of simple oxides on GaN. A change of insulator within one group's values was 0.63 eV off, against 1.03 eV for predicting no change, but among the metal oxides alone it was hardly better than predicting no change. Barriers for electrons failed the same check (1.6 eV off, no better than no change), and oxynitrides, the interface's own dipole and the other properties are unchecked.", "properties": {"barrier for holes": {"bar": "missed, with an error in a change of 0.63 eV, where 0.5 was allowed and predicting no change gives 1.03", "least_change_taken_as_resolved": "0.65 eV"}}, "failed": {"barrier for electrons": "an error in a change of 1.63 eV, against a bar of 0.50 and 1.60 for predicting no change"}}, "known_limit": "Against 12 measured cases on GaN and SiC, ten of this method's conduction edges were within about 0.8 eV, as often high as low. MgO's was about 3 eV too low, and that of an oxide of Al and Ti 1.5 eV too high. So a change in the barrier for electrons between insulators was no better than predicting none.", "caveats": ["By our own rule, a cell is partly crystallised if its cations' strongest Bragg peak is over half a perfect crystal's. Glassy ones have 0.15 to 0.4 of it, and some lie between.", "The hybrid's gaps of these glasses can miss those of real films by about 2 eV either way. Silica's is 9.9 eV against a measured 8.9 (Afanas'ev and Stesmans, 2000), and MgO's barriers on GaN are 2.3 eV for holes and 0.1 for electrons, against a measured 1.2 and 2.8 (Supardan and colleagues, 2019)."], "against_photoemission": "This very pair wasn't compared. In the check's SiO₂ on 4H-SiC, the insulator's conduction edge over the channel's valence edge is 0.13 eV above one group's measured value, and the barrier for holes is 0.88 eV above one group's measured value. This design may miss by another amount.", "quench_ps": 13.8, "partly_crystallised": false, "strongest_bragg_peak_of_the_cations": 0.15, "barriers_ev": {"electrons": 2.183, "holes": 2.397}, "r2scan_gap_at_one_k_point_ev": 2.62, "largest_force_left_ev_angstrom": 0.125, "structure_from_learned_potential": {"lattice_angstrom": [[9.228, 5.328, 0.0], [-9.228, 5.328, 0.0], [0.0, 0.0, 46.707]], "sites_fractional": [["Si", 0.003, 0.5066, 0.5849], ["Si", 0.17, 0.837, 0.5844], ["Si", 0.009, 0.0069, 0.5882], ["Si", 0.1625, 0.33, 0.5879], ["Si", 0.3333, 0.6653, 0.5842], ["Si", 0.3407, 0.17, 0.5889], ["Si", 0.4999, 0.5024, 0.5878], ["Si", 0.6642, 0.8339, 0.5874], ["Si", 0.4978, 0.996, 0.5851], ["Si", 0.67, 0.3383, 0.5867], ["Si", 0.835, 0.671, 0.5852], ["Si", 0.8287, 0.1716, 0.5885], ["C", 0.169, 0.6697, 0.5716], ["C", 0.3351, 0.0025, 0.573], ["C", 0.1717, 0.1699, 0.574], ["C", 0.3294, 0.4961, 0.5736], ["C", 0.5013, 0.8324, 0.5716], ["C", 0.5034, 0.3369, 0.5738], ["C", 0.668, 0.6704, 0.5738], ["C", 0.8358, 0.0041, 0.5764], ["C", 0.6641, 0.1675, 0.5735], ["C", 0.835, 0.5037, 0.5725], ["C", 0.0022, 0.8387, 0.5729], ["C", 0.9983, 0.3351, 0.5743], ["Si", 0.1671, 0.6671, 0.5318], ["Si", 0.3337, 0.0009, 0.5326], ["Si", 0.168, 0.1674, 0.5333], ["Si", 0.3322, 0.4983, 0.533], ["Si", 0.5005, 0.8331, 0.532], ["Si", 0.5003, 0.3337, 0.5333], ["Si", 0.6666, 0.6673, 0.533], ["Si", 0.8338, 0.0008, 0.5339], ["Si", 0.6662, 0.1669, 0.5329], ["Si", 0.8331, 0.5004, 0.5323], ["Si", 0.0003, 0.8349, 0.5325], ["Si", 0.9997, 0.3334, 0.5331], ["C", 0.1667, 0.5, 0.5195], ["C", 0.3333, 0.8333, 0.5195], ["C", 0.1667, 1.0, 0.5195], ["C", 0.3333, 0.3333, 0.5195], ["C", 0.5, 0.6667, 0.5195], ["C", 0.5, 0.1667, 0.5195], ["C", 0.6667, 0.5, 0.5195], ["C", 0.8333, 0.8333, 0.5195], ["C", 0.6667, 1.0, 0.5195], ["C", 0.8333, 0.3333, 0.5195], ["C", 0.0, 0.6667, 0.5195], ["C", 0.0, 0.1667, 0.5195], ["Si", 0.1667, 0.5, 0.4789], ["Si", 0.3333, 0.8333, 0.4789], ["Si", 0.1667, 1.0, 0.4789], ["Si", 0.3333, 0.3333, 0.4789], ["Si", 0.5, 0.6667, 0.4789], ["Si", 0.5, 0.1667, 0.4789], ["Si", 0.6667, 0.5, 0.4789], ["Si", 0.8333, 0.8333, 0.4789], ["Si", 0.6667, 1.0, 0.4789], ["Si", 0.8333, 0.3333, 0.4789], ["Si", 0.0, 0.6667, 0.4789], ["Si", 0.0, 0.1667, 0.4789], ["C", 0.1667, 0.6667, 0.4654], ["C", 0.3333, 0.0, 0.4654], ["C", 0.1667, 0.1667, 0.4654], ["C", 0.3333, 0.5, 0.4654], ["C", 0.5, 0.8333, 0.4654], ["C", 0.5, 0.3333, 0.4654], ["C", 0.6667, 0.6667, 0.4654], ["C", 0.8333, 0.0, 0.4654], ["C", 0.6667, 0.1667, 0.4654], ["C", 0.8333, 0.5, 0.4654], ["C", 0.0, 0.8333, 0.4654], ["C", 0.0, 0.3333, 0.4654], ["Si", 0.1667, 0.6667, 0.425], ["Si", 0.3333, 0.0, 0.425], ["Si", 0.1667, 0.1667, 0.425], ["Si", 0.3333, 0.5, 0.425], ["Si", 0.5, 0.8333, 0.425], ["Si", 0.5, 0.3333, 0.425], ["Si", 0.6667, 0.6667, 0.425], ["Si", 0.8333, 0.0, 0.425], ["Si", 0.6667, 0.1667, 0.425], ["Si", 0.8333, 0.5, 0.425], ["Si", 0.0, 0.8333, 0.425], ["Si", 0.0, 0.3333, 0.425], ["C", 1.0, 0.5, 0.4116], ["C", 0.1667, 0.8333, 0.4116], ["C", 0.0, 0.0, 0.4116], ["C", 0.1667, 0.3333, 0.4116], ["C", 0.3333, 0.6667, 0.4116], ["C", 0.3333, 0.1667, 0.4116], ["C", 0.5, 0.5, 0.4116], ["C", 0.6667, 0.8333, 0.4116], ["C", 0.5, 1.0, 0.4116], ["C", 0.6667, 0.3333, 0.4116], ["C", 0.8333, 0.6667, 0.4116], ["C", 0.8333, 0.1667, 0.4116], ["Si", 1.0, 0.5, 0.3711], ["Si", 0.1667, 0.8333, 0.3711], ["Si", 0.0, 0.0, 0.3711], ["Si", 0.1667, 0.3333, 0.3711], ["Si", 0.3333, 0.6667, 0.3711], ["Si", 0.3333, 0.1667, 0.3711], ["Si", 0.5, 0.5, 0.3711], ["Si", 0.6667, 0.8333, 0.3711], ["Si", 0.5, 1.0, 0.3711], ["Si", 0.6667, 0.3333, 0.3711], ["Si", 0.8333, 0.6667, 0.3711], ["Si", 0.8333, 0.1667, 0.3711], ["C", 0.1667, 0.6667, 0.3576], ["C", 0.3333, 0.0, 0.3576], ["C", 0.1667, 0.1667, 0.3576], ["C", 0.3333, 0.5, 0.3576], ["C", 0.5, 0.8333, 0.3576], ["C", 0.5, 0.3333, 0.3576], ["C", 0.6667, 0.6667, 0.3576], ["C", 0.8333, 0.0, 0.3576], ["C", 0.6667, 0.1667, 0.3576], ["C", 0.8333, 0.5, 0.3576], ["C", 0.0, 0.8333, 0.3576], ["C", 0.0, 0.3333, 0.3576], ["H", 0.1667, 0.6667, 0.3347], ["H", 0.3333, 0.0, 0.3347], ["H", 0.1667, 0.1667, 0.3347], ["H", 0.3333, 0.5, 0.3347], ["H", 0.5, 0.8333, 0.3347], ["H", 0.5, 0.3333, 0.3347], ["H", 0.6667, 0.6667, 0.3347], ["H", 0.8333, 0.0, 0.3347], ["H", 0.6667, 0.1667, 0.3347], ["H", 0.8333, 0.5, 0.3347], ["H", 0.0, 0.8333, 0.3347], ["H", 0.0, 0.3333, 0.3347], ["Si", 0.0021, 0.4959, 1.0], ["Si", 0.1667, 0.8416, 0.0014], ["Si", 0.9976, 0.003, 0.0013], ["Si", 0.1659, 0.3307, 1.0], ["Si", 0.3296, 0.6699, 0.9989], ["Si", 0.3344, 0.1671, 0.0016], ["Si", 0.4998, 0.4996, 0.0004], ["Si", 0.6668, 0.8313, 0.9978], ["Si", 0.5008, 0.9995, 0.9959], ["Si", 0.6649, 0.3331, 0.0006], ["Si", 0.8376, 0.666, 0.0003], ["Si", 0.833, 0.164, 0.0002], ["C", 0.1635, 0.6689, 0.013], ["C", 0.3365, 0.0015, 0.0133], ["C", 0.1678, 0.1671, 0.0141], ["C", 0.3317, 0.5016, 0.0119], ["C", 0.4987, 0.8328, 0.0117], ["C", 0.5002, 0.334, 0.0148], ["C", 0.6685, 0.6648, 0.0125], ["C", 0.8304, 0.9987, 0.0141], ["C", 0.6665, 0.1661, 0.0119], ["C", 0.835, 0.4975, 0.0129], ["C", 0.9981, 0.8358, 0.0141], ["C", 0.0005, 0.3312, 0.0138], ["Si", 0.1663, 0.6672, 0.0538], ["Si", 0.3346, 0.0001, 0.0538], ["Si", 0.1668, 0.1669, 0.0543], ["Si", 0.3331, 0.5006, 0.0535], ["Si", 0.4998, 0.8336, 0.0528], ["Si", 0.5002, 0.3335, 0.0545], ["Si", 0.6671, 0.6666, 0.0535], ["Si", 0.8323, 0.9995, 0.054], ["Si", 0.6662, 0.1658, 0.0533], ["Si", 0.8336, 0.4993, 0.0539], ["Si", 0.9993, 0.8339, 0.0543], ["Si", 1.0, 0.3327, 0.0541], ["C", 0.1667, 0.5, 0.0673], ["C", 0.3333, 0.8333, 0.0673], ["C", 0.1667, 1.0, 0.0673], ["C", 0.3333, 0.3333, 0.0673], ["C", 0.5, 0.6667, 0.0673], ["C", 0.5, 0.1667, 0.0673], ["C", 0.6667, 0.5, 0.0673], ["C", 0.8333, 0.8333, 0.0673], ["C", 0.6667, 1.0, 0.0673], ["C", 0.8333, 0.3333, 0.0673], ["C", 0.0, 0.6667, 0.0673], ["C", 0.0, 0.1667, 0.0673], ["Si", 0.1667, 0.5, 0.1078], ["Si", 0.3333, 0.8333, 0.1078], ["Si", 0.1667, 1.0, 0.1078], ["Si", 0.3333, 0.3333, 0.1078], ["Si", 0.5, 0.6667, 0.1078], ["Si", 0.5, 0.1667, 0.1078], ["Si", 0.6667, 0.5, 0.1078], ["Si", 0.8333, 0.8333, 0.1078], ["Si", 0.6667, 1.0, 0.1078], ["Si", 0.8333, 0.3333, 0.1078], ["Si", 0.0, 0.6667, 0.1078], ["Si", 0.0, 0.1667, 0.1078], ["C", 0.1667, 0.6667, 0.1213], ["C", 0.3333, 0.0, 0.1213], ["C", 0.1667, 0.1667, 0.1213], ["C", 0.3333, 0.5, 0.1213], ["C", 0.5, 0.8333, 0.1213], ["C", 0.5, 0.3333, 0.1213], ["C", 0.6667, 0.6667, 0.1213], ["C", 0.8333, 0.0, 0.1213], ["C", 0.6667, 0.1667, 0.1213], ["C", 0.8333, 0.5, 0.1213], ["C", 0.0, 0.8333, 0.1213], ["C", 0.0, 0.3333, 0.1213], ["Si", 0.1667, 0.6667, 0.1617], ["Si", 0.3333, 0.0, 0.1617], ["Si", 0.1667, 0.1667, 0.1617], ["Si", 0.3333, 0.5, 0.1617], ["Si", 0.5, 0.8333, 0.1617], ["Si", 0.5, 0.3333, 0.1617], ["Si", 0.6667, 0.6667, 0.1617], ["Si", 0.8333, 0.0, 0.1617], ["Si", 0.6667, 0.1667, 0.1617], ["Si", 0.8333, 0.5, 0.1617], ["Si", 0.0, 0.8333, 0.1617], ["Si", 0.0, 0.3333, 0.1617], ["C", 1.0, 0.5, 0.1751], ["C", 0.1667, 0.8333, 0.1751], ["C", 0.0, 0.0, 0.1751], ["C", 0.1667, 0.3333, 0.1751], ["C", 0.3333, 0.6667, 0.1751], ["C", 0.3333, 0.1667, 0.1751], ["C", 0.5, 0.5, 0.1751], ["C", 0.6667, 0.8333, 0.1751], ["C", 0.5, 1.0, 0.1751], ["C", 0.6667, 0.3333, 0.1751], ["C", 0.8333, 0.6667, 0.1751], ["C", 0.8333, 0.1667, 0.1751], ["Si", 1.0, 0.5, 0.2156], ["Si", 0.1667, 0.8333, 0.2156], ["Si", 0.0, 0.0, 0.2156], ["Si", 0.1667, 0.3333, 0.2156], ["Si", 0.3333, 0.6667, 0.2156], ["Si", 0.3333, 0.1667, 0.2156], ["Si", 0.5, 0.5, 0.2156], ["Si", 0.6667, 0.8333, 0.2156], ["Si", 0.5, 1.0, 0.2156], ["Si", 0.6667, 0.3333, 0.2156], ["Si", 0.8333, 0.6667, 0.2156], ["Si", 0.8333, 0.1667, 0.2156], ["C", 0.1667, 0.6667, 0.2291], ["C", 0.3333, 0.0, 0.2291], ["C", 0.1667, 0.1667, 0.2291], ["C", 0.3333, 0.5, 0.2291], ["C", 0.5, 0.8333, 0.2291], ["C", 0.5, 0.3333, 0.2291], ["C", 0.6667, 0.6667, 0.2291], ["C", 0.8333, 0.0, 0.2291], ["C", 0.6667, 0.1667, 0.2291], ["C", 0.8333, 0.5, 0.2291], ["C", 0.0, 0.8333, 0.2291], ["C", 0.0, 0.3333, 0.2291], ["H", 0.1667, 0.6667, 0.252], ["H", 0.3333, 0.0, 0.252], ["H", 0.1667, 0.1667, 0.252], ["H", 0.3333, 0.5, 0.252], ["H", 0.5, 0.8333, 0.252], ["H", 0.5, 0.3333, 0.252], ["H", 0.6667, 0.6667, 0.252], ["H", 0.8333, 0.0, 0.252], ["H", 0.6667, 0.1667, 0.252], ["H", 0.8333, 0.5, 0.252], ["H", 0.0, 0.8333, 0.252], ["H", 0.0, 0.3333, 0.252], ["O", 0.4855, 0.3145, 0.9197], ["O", 0.6662, 0.6144, 0.6896], ["O", 0.3725, 0.6408, 0.7671], ["Sr", 0.297, 0.3908, 0.8191], ["Si", 0.7587, 0.1857, 0.8088], ["Sr", 0.6713, 0.9383, 0.9222], ["O", 0.6423, 0.3806, 0.7682], ["O", 0.3272, 0.0711, 0.7621], ["Si", 0.2394, 0.3127, 0.7007], ["O", 0.0123, 0.538, 0.62], ["O", 0.1008, 0.1192, 0.7665], ["O", 0.4734, 0.2676, 0.8545], ["Si", 0.1281, 0.7801, 0.7273], ["Si", 0.5076, 0.779, 0.7538], ["O", 0.2209, 0.105, 0.883], ["O", 0.2984, 0.6629, 0.9639], ["O", 0.4337, 0.8085, 0.6665], ["Sr", 0.0415, 0.891, 0.7901], ["O", 0.4596, 0.9058, 0.7539], ["O", 0.3517, 0.1846, 0.9664], ["O", 0.2189, 0.7027, 0.8683], ["O", 0.9679, 0.5113, 0.8517], ["O", 0.561, 0.5282, 0.8033], ["O", 0.6739, 0.8282, 0.9642], ["Si", 0.0804, 0.1668, 0.6458], ["O", 0.5463, 0.7486, 0.7208], ["O", 0.083, 0.679, 0.9288], ["Si", 0.9981, 0.164, 0.9511], ["Si", 0.0723, 0.6908, 0.8538], ["Si", 0.5464, 0.5987, 0.7126], ["O", 0.6932, 0.3503, 0.622], ["O", 0.0347, 0.0242, 0.6239], ["O", 0.882, 0.3739, 0.6671], ["Sr", 0.9757, 0.0556, 0.8554], ["O", 0.146, 0.3092, 0.9645], ["O", 0.8537, 0.1647, 0.9648], ["Si", 0.3029, 0.118, 0.8536], ["Sr", 0.5054, 0.3714, 0.656], ["Si", 0.7537, 0.2704, 0.6452], ["O", 0.1699, 0.527, 0.8124], ["O", 0.6458, 0.3409, 0.9651], ["O", 0.0019, 0.0262, 0.9664], ["Si", 0.5442, 0.4571, 0.7731], ["Sr", 0.2615, 0.3345, 0.9048], ["Si", 0.1557, 0.5886, 0.9434], ["O", 0.6057, 0.1557, 0.8905], ["O", 0.663, 0.1874, 0.8351], ["O", 0.3708, 0.3337, 0.7712], ["O", 0.8713, 0.6652, 0.9655], ["O", 0.8013, 0.8524, 0.8837], ["O", 0.383, 0.0147, 0.8527], ["O", 0.9948, 0.8017, 0.7174], ["O", 0.9464, 0.0964, 0.6675], ["Sr", 0.3614, 0.9996, 0.919], ["Sr", 0.877, 0.8361, 0.6726], ["O", 0.1116, 0.3435, 0.7078], ["O", 0.1322, 0.3053, 0.6234], ["Si", 0.7047, 0.8796, 0.8063], ["O", 0.9739, 0.8437, 0.9225], ["O", 0.8615, 0.6804, 0.6205], ["O", 0.1999, 0.5345, 0.9145], ["O", 0.5027, 0.5123, 0.6215], ["Sr", 0.6258, 0.6426, 0.8514], ["Sr", 0.3371, 0.7913, 0.8097], ["O", 0.1122, 0.7679, 0.8236], ["Si", 0.8759, 0.7605, 0.894], ["Sr", 0.1752, 0.5561, 0.6713], ["Sr", 0.3579, 0.9951, 0.6618], ["Si", 0.4821, 0.8167, 0.6345], ["O", 0.3535, 0.1646, 0.623], ["O", 0.9052, 0.3408, 0.8064], ["O", 0.8225, 0.8366, 0.8163], ["O", 0.427, 0.8038, 0.9049], ["Sr", 0.757, 0.3921, 0.9134], ["Sr", 0.838, 0.1799, 0.7021], ["O", 0.3907, 0.4734, 0.6975], ["O", 0.1413, 0.7643, 0.7613], ["O", 0.6354, 0.8297, 0.6229], ["O", 0.8124, 0.1871, 0.6231], ["Si", 0.4928, 0.3306, 0.9531], ["O", 0.0003, 0.7691, 0.8718], ["O", 0.6703, 0.1571, 0.7792], ["O", 0.2791, 0.2146, 0.721], ["O", 0.2898, 0.9244, 0.7148], ["O", 0.1567, 0.8649, 0.9663], ["O", 0.5792, 0.5464, 0.7428], ["O", 0.5008, 0.0047, 0.9617], ["O", 0.0605, 0.3108, 0.8488], ["Si", 0.6792, 0.2658, 0.7541], ["O", 0.0135, 0.6967, 0.6655], ["O", 0.7558, 0.5934, 0.8961], ["O", 0.4906, 0.4734, 0.9654], ["O", 0.3423, 0.6749, 0.6193], ["O", 0.1559, 0.8221, 0.6197], ["Si", 0.316, 0.6577, 0.8888], ["O", 0.8321, 0.3453, 0.7379], ["Sr", 0.8492, 0.536, 0.7049], ["Si", 0.0147, 0.7647, 0.9465], ["Si", 0.546, 0.1601, 0.8594], ["O", 0.5615, 0.8079, 0.8255], ["O", 0.6607, 0.8545, 0.7717], ["Si", 0.2593, 0.18, 0.7558], ["O", 0.6156, 0.1752, 0.6653], ["O", 0.4864, 0.9631, 0.6199], ["O", 0.208, 0.1171, 0.827], ["O", 0.9946, 0.1659, 0.9175], ["O", 0.0167, 0.4846, 0.9644], ["O", 0.1112, 0.6304, 0.714], ["O", 0.7977, 0.0591, 0.8124], ["Si", 0.0303, 0.4242, 0.8319], ["Si", 0.0073, 0.68, 0.6323], ["O", 0.556, 0.1576, 0.7301], ["Sr", 0.108, 0.5044, 0.7594], ["Si", 0.4063, 0.0108, 0.7406], ["O", 0.3735, 0.5606, 0.8729], ["O", 0.2247, 0.2376, 0.6681]]}, "structure_after_r2scan": {"lattice_angstrom": [[9.228, 5.328, 0.0], [-9.228, 5.328, 0.0], [0.0, 0.0, 46.707]], "sites_fractional": [["Si", 0.0025, 0.5053, 0.585], ["Si", 0.1692, 0.8358, 0.5844], ["Si", 0.0076, 0.0049, 0.5879], ["Si", 0.162, 0.3286, 0.5879], ["Si", 0.3324, 0.6645, 0.5845], ["Si", 0.3398, 0.1681, 0.5888], ["Si", 0.4988, 0.5012, 0.588], ["Si", 0.6636, 0.8327, 0.5875], ["Si", 0.4971, 0.9948, 0.5854], ["Si", 0.6694, 0.337, 0.5865], ["Si", 0.8343, 0.6695, 0.5853], ["Si", 0.8278, 0.1702, 0.5886], ["C", 0.1686, 0.6686, 0.5717], ["C", 0.3346, 0.0011, 0.573], ["C", 0.1708, 0.1686, 0.574], ["C", 0.3287, 0.4956, 0.5737], ["C", 0.5006, 0.8316, 0.5717], ["C", 0.5026, 0.3359, 0.5739], ["C", 0.6674, 0.6692, 0.574], ["C", 0.8349, 0.003, 0.5764], ["C", 0.6634, 0.1661, 0.5735], ["C", 0.8345, 0.5026, 0.5724], ["C", 0.0013, 0.8372, 0.5729], ["C", 0.9979, 0.334, 0.5745], ["Si", 0.1671, 0.6669, 0.532], ["Si", 0.3336, 0.0005, 0.5327], ["Si", 0.168, 0.1673, 0.5334], ["Si", 0.332, 0.4981, 0.5331], ["Si", 0.5003, 0.8328, 0.5322], ["Si", 0.5003, 0.3336, 0.5334], ["Si", 0.6666, 0.6671, 0.5331], ["Si", 0.8336, 0.0006, 0.5339], ["Si", 0.6658, 0.1664, 0.533], ["Si", 0.833, 0.5002, 0.5324], ["Si", 0.0002, 0.8346, 0.5326], ["Si", 0.9996, 0.3332, 0.5332], ["C", 0.1667, 0.5, 0.5195], ["C", 0.3333, 0.8333, 0.5195], ["C", 0.1667, 1.0, 0.5195], ["C", 0.3333, 0.3333, 0.5195], ["C", 0.5, 0.6667, 0.5195], ["C", 0.5, 0.1667, 0.5195], ["C", 0.6667, 0.5, 0.5195], ["C", 0.8333, 0.8333, 0.5195], ["C", 0.6667, 1.0, 0.5195], ["C", 0.8333, 0.3333, 0.5195], ["C", 0.0, 0.6667, 0.5195], ["C", 0.0, 0.1667, 0.5195], ["Si", 0.1667, 0.5, 0.4789], ["Si", 0.3333, 0.8333, 0.4789], ["Si", 0.1667, 1.0, 0.4789], ["Si", 0.3333, 0.3333, 0.4789], ["Si", 0.5, 0.6667, 0.4789], ["Si", 0.5, 0.1667, 0.4789], ["Si", 0.6667, 0.5, 0.4789], ["Si", 0.8333, 0.8333, 0.4789], ["Si", 0.6667, 1.0, 0.4789], ["Si", 0.8333, 0.3333, 0.4789], ["Si", 0.0, 0.6667, 0.4789], ["Si", 0.0, 0.1667, 0.4789], ["C", 0.1667, 0.6667, 0.4654], ["C", 0.3333, 0.0, 0.4654], ["C", 0.1667, 0.1667, 0.4654], ["C", 0.3333, 0.5, 0.4654], ["C", 0.5, 0.8333, 0.4654], ["C", 0.5, 0.3333, 0.4654], ["C", 0.6667, 0.6667, 0.4654], ["C", 0.8333, 0.0, 0.4654], ["C", 0.6667, 0.1667, 0.4654], ["C", 0.8333, 0.5, 0.4654], ["C", 0.0, 0.8333, 0.4654], ["C", 0.0, 0.3333, 0.4654], ["Si", 0.1667, 0.6667, 0.425], ["Si", 0.3333, 0.0, 0.425], ["Si", 0.1667, 0.1667, 0.425], ["Si", 0.3333, 0.5, 0.425], ["Si", 0.5, 0.8333, 0.425], ["Si", 0.5, 0.3333, 0.425], ["Si", 0.6667, 0.6667, 0.425], ["Si", 0.8333, 0.0, 0.425], ["Si", 0.6667, 0.1667, 0.425], ["Si", 0.8333, 0.5, 0.425], ["Si", 0.0, 0.8333, 0.425], ["Si", 0.0, 0.3333, 0.425], ["C", 1.0, 0.5, 0.4116], ["C", 0.1667, 0.8333, 0.4116], ["C", 0.0, 0.0, 0.4116], ["C", 0.1667, 0.3333, 0.4116], ["C", 0.3333, 0.6667, 0.4116], ["C", 0.3333, 0.1667, 0.4116], ["C", 0.5, 0.5, 0.4116], ["C", 0.6667, 0.8333, 0.4116], ["C", 0.5, 1.0, 0.4116], ["C", 0.6667, 0.3333, 0.4116], ["C", 0.8333, 0.6667, 0.4116], ["C", 0.8333, 0.1667, 0.4116], ["Si", 1.0, 0.5, 0.3711], ["Si", 0.1667, 0.8333, 0.3711], ["Si", 0.0, 0.0, 0.3711], ["Si", 0.1667, 0.3333, 0.3711], ["Si", 0.3333, 0.6667, 0.3711], ["Si", 0.3333, 0.1667, 0.3711], ["Si", 0.5, 0.5, 0.3711], ["Si", 0.6667, 0.8333, 0.3711], ["Si", 0.5, 1.0, 0.3711], ["Si", 0.6667, 0.3333, 0.3711], ["Si", 0.8333, 0.6667, 0.3711], ["Si", 0.8333, 0.1667, 0.3711], ["C", 0.1667, 0.6667, 0.3576], ["C", 0.3333, 0.0, 0.3576], ["C", 0.1667, 0.1667, 0.3576], ["C", 0.3333, 0.5, 0.3576], ["C", 0.5, 0.8333, 0.3576], ["C", 0.5, 0.3333, 0.3576], ["C", 0.6667, 0.6667, 0.3576], ["C", 0.8333, 0.0, 0.3576], ["C", 0.6667, 0.1667, 0.3576], ["C", 0.8333, 0.5, 0.3576], ["C", 0.0, 0.8333, 0.3576], ["C", 0.0, 0.3333, 0.3576], ["H", 0.1667, 0.6667, 0.3347], ["H", 0.3333, 0.0, 0.3347], ["H", 0.1667, 0.1667, 0.3347], ["H", 0.3333, 0.5, 0.3347], ["H", 0.5, 0.8333, 0.3347], ["H", 0.5, 0.3333, 0.3347], ["H", 0.6667, 0.6667, 0.3347], ["H", 0.8333, 0.0, 0.3347], ["H", 0.6667, 0.1667, 0.3347], ["H", 0.8333, 0.5, 0.3347], ["H", 0.0, 0.8333, 0.3347], ["H", 0.0, 0.3333, 0.3347], ["Si", 0.001, 0.4949, 0.0006], ["Si", 0.166, 0.8402, 0.0017], ["Si", 0.9968, 0.0008, 0.0015], ["Si", 0.1643, 0.3283, 0.9998], ["Si", 0.3293, 0.6684, 0.9993], ["Si", 0.334, 0.1657, 0.0016], ["Si", 0.4994, 0.4978, 1.0], ["Si", 0.6658, 0.8297, 0.998], ["Si", 0.5005, 0.9983, 0.9964], ["Si", 0.6651, 0.332, 0.0009], ["Si", 0.837, 0.6649, 0.0006], ["Si", 0.8323, 0.1628, 0.0004], ["C", 0.1634, 0.6682, 0.0132], ["C", 0.3359, 0.0003, 0.0134], ["C", 0.1674, 0.1656, 0.0141], ["C", 0.3313, 0.4997, 0.0116], ["C", 0.4982, 0.8314, 0.012], ["C", 0.4999, 0.3329, 0.0147], ["C", 0.6675, 0.6631, 0.0124], ["C", 0.8298, 0.9974, 0.0142], ["C", 0.6663, 0.1653, 0.0122], ["C", 0.8343, 0.4966, 0.0132], ["C", 0.9976, 0.8345, 0.0143], ["C", 0.9999, 0.3301, 0.0139], ["Si", 0.1662, 0.6672, 0.0538], ["Si", 0.3343, 0.9999, 0.0538], ["Si", 0.1668, 0.1666, 0.0542], ["Si", 0.333, 0.5, 0.0533], ["Si", 0.4997, 0.8333, 0.0528], ["Si", 0.5001, 0.3334, 0.0544], ["Si", 0.6669, 0.6661, 0.0533], ["Si", 0.8321, 0.9992, 0.0539], ["Si", 0.6663, 0.1657, 0.0533], ["Si", 0.8334, 0.499, 0.0539], ["Si", 0.9991, 0.8337, 0.0544], ["Si", 0.9999, 0.3324, 0.0541], ["C", 0.1667, 0.5, 0.0673], ["C", 0.3333, 0.8333, 0.0673], ["C", 0.1667, 1.0, 0.0673], ["C", 0.3333, 0.3333, 0.0673], ["C", 0.5, 0.6667, 0.0673], ["C", 0.5, 0.1667, 0.0673], ["C", 0.6667, 0.5, 0.0673], ["C", 0.8333, 0.8333, 0.0673], ["C", 0.6667, 1.0, 0.0673], ["C", 0.8333, 0.3333, 0.0673], ["C", 0.0, 0.6667, 0.0673], ["C", 0.0, 0.1667, 0.0673], ["Si", 0.1667, 0.5, 0.1078], ["Si", 0.3333, 0.8333, 0.1078], ["Si", 0.1667, 1.0, 0.1078], ["Si", 0.3333, 0.3333, 0.1078], ["Si", 0.5, 0.6667, 0.1078], ["Si", 0.5, 0.1667, 0.1078], ["Si", 0.6667, 0.5, 0.1078], ["Si", 0.8333, 0.8333, 0.1078], ["Si", 0.6667, 1.0, 0.1078], ["Si", 0.8333, 0.3333, 0.1078], ["Si", 0.0, 0.6667, 0.1078], ["Si", 0.0, 0.1667, 0.1078], ["C", 0.1667, 0.6667, 0.1213], ["C", 0.3333, 0.0, 0.1213], ["C", 0.1667, 0.1667, 0.1213], ["C", 0.3333, 0.5, 0.1213], ["C", 0.5, 0.8333, 0.1213], ["C", 0.5, 0.3333, 0.1213], ["C", 0.6667, 0.6667, 0.1213], ["C", 0.8333, 0.0, 0.1213], ["C", 0.6667, 0.1667, 0.1213], ["C", 0.8333, 0.5, 0.1213], ["C", 0.0, 0.8333, 0.1213], ["C", 0.0, 0.3333, 0.1213], ["Si", 0.1667, 0.6667, 0.1617], ["Si", 0.3333, 0.0, 0.1617], ["Si", 0.1667, 0.1667, 0.1617], ["Si", 0.3333, 0.5, 0.1617], ["Si", 0.5, 0.8333, 0.1617], ["Si", 0.5, 0.3333, 0.1617], ["Si", 0.6667, 0.6667, 0.1617], ["Si", 0.8333, 0.0, 0.1617], ["Si", 0.6667, 0.1667, 0.1617], ["Si", 0.8333, 0.5, 0.1617], ["Si", 0.0, 0.8333, 0.1617], ["Si", 0.0, 0.3333, 0.1617], ["C", 1.0, 0.5, 0.1751], ["C", 0.1667, 0.8333, 0.1751], ["C", 0.0, 0.0, 0.1751], ["C", 0.1667, 0.3333, 0.1751], ["C", 0.3333, 0.6667, 0.1751], ["C", 0.3333, 0.1667, 0.1751], ["C", 0.5, 0.5, 0.1751], ["C", 0.6667, 0.8333, 0.1751], ["C", 0.5, 1.0, 0.1751], ["C", 0.6667, 0.3333, 0.1751], ["C", 0.8333, 0.6667, 0.1751], ["C", 0.8333, 0.1667, 0.1751], ["Si", 1.0, 0.5, 0.2156], ["Si", 0.1667, 0.8333, 0.2156], ["Si", 0.0, 0.0, 0.2156], ["Si", 0.1667, 0.3333, 0.2156], ["Si", 0.3333, 0.6667, 0.2156], ["Si", 0.3333, 0.1667, 0.2156], ["Si", 0.5, 0.5, 0.2156], ["Si", 0.6667, 0.8333, 0.2156], ["Si", 0.5, 1.0, 0.2156], ["Si", 0.6667, 0.3333, 0.2156], ["Si", 0.8333, 0.6667, 0.2156], ["Si", 0.8333, 0.1667, 0.2156], ["C", 0.1667, 0.6667, 0.2291], ["C", 0.3333, 0.0, 0.2291], ["C", 0.1667, 0.1667, 0.2291], ["C", 0.3333, 0.5, 0.2291], ["C", 0.5, 0.8333, 0.2291], ["C", 0.5, 0.3333, 0.2291], ["C", 0.6667, 0.6667, 0.2291], ["C", 0.8333, 0.0, 0.2291], ["C", 0.6667, 0.1667, 0.2291], ["C", 0.8333, 0.5, 0.2291], ["C", 0.0, 0.8333, 0.2291], ["C", 0.0, 0.3333, 0.2291], ["H", 0.1667, 0.6667, 0.252], ["H", 0.3333, 0.0, 0.252], ["H", 0.1667, 0.1667, 0.252], ["H", 0.3333, 0.5, 0.252], ["H", 0.5, 0.8333, 0.252], ["H", 0.5, 0.3333, 0.252], ["H", 0.6667, 0.6667, 0.252], ["H", 0.8333, 0.0, 0.252], ["H", 0.6667, 0.1667, 0.252], ["H", 0.8333, 0.5, 0.252], ["H", 0.0, 0.8333, 0.252], ["H", 0.0, 0.3333, 0.252], ["O", 0.4895, 0.3043, 0.9196], ["O", 0.6645, 0.6087, 0.6902], ["O", 0.352, 0.6198, 0.7717], ["Sr", 0.2592, 0.3383, 0.8114], ["Si", 0.7434, 0.1435, 0.8095], ["Sr", 0.6642, 0.9214, 0.9214], ["O", 0.6308, 0.3416, 0.7736], ["O", 0.3159, 0.0521, 0.7623], ["Si", 0.2329, 0.2929, 0.7007], ["O", 0.0117, 0.5365, 0.6201], ["O", 0.1131, 0.1257, 0.7739], ["O", 0.4732, 0.2407, 0.8544], ["Si", 0.1178, 0.7729, 0.7265], ["Si", 0.4882, 0.7513, 0.7569], ["O", 0.221, 0.1032, 0.8863], ["O", 0.2978, 0.6613, 0.9643], ["O", 0.4365, 0.8071, 0.667], ["Sr", 0.0453, 0.8805, 0.7944], ["O", 0.4474, 0.8828, 0.7546], ["O", 0.353, 0.183, 0.9663], ["O", 0.2159, 0.6832, 0.8686], ["O", 0.961, 0.4897, 0.8562], ["O", 0.5353, 0.4909, 0.8037], ["O", 0.6709, 0.8244, 0.9644], ["Si", 0.0819, 0.162, 0.6453], ["O", 0.5211, 0.7067, 0.7248], ["O", 0.0873, 0.6806, 0.9294], ["Si", 0.9929, 0.157, 0.9512], ["Si", 0.0656, 0.6689, 0.8552], ["Si", 0.5489, 0.5751, 0.7155], ["O", 0.6919, 0.3486, 0.6219], ["O", 0.0331, 0.0195, 0.6236], ["O", 0.8789, 0.3711, 0.6669], ["Sr", 0.9738, 0.0415, 0.8618], ["O", 0.1415, 0.3031, 0.9642], ["O", 0.8516, 0.1622, 0.9649], ["Si", 0.2982, 0.1024, 0.8571], ["Sr", 0.5048, 0.3672, 0.6553], ["Si", 0.7504, 0.2675, 0.6449], ["O", 0.1452, 0.4913, 0.8141], ["O", 0.6478, 0.3384, 0.9654], ["O", 0.9986, 0.0208, 0.9665], ["Si", 0.5446, 0.432, 0.7734], ["Sr", 0.2593, 0.3295, 0.9069], ["Si", 0.1542, 0.5866, 0.9443], ["O", 0.6191, 0.1366, 0.8876], ["O", 0.6039, 0.1038, 0.8295], ["O", 0.376, 0.3231, 0.7639], ["O", 0.8718, 0.6644, 0.966], ["O", 0.7877, 0.8232, 0.884], ["O", 0.3622, 0.9861, 0.8591], ["O", 0.9887, 0.7984, 0.7157], ["O", 0.9491, 0.094, 0.6673], ["Sr", 0.3547, 0.9907, 0.9214], ["Sr", 0.8748, 0.8321, 0.6723], ["O", 0.1178, 0.344, 0.7055], ["O", 0.1326, 0.302, 0.6235], ["Si", 0.698, 0.8457, 0.8085], ["O", 0.9703, 0.8361, 0.9221], ["O", 0.8611, 0.6787, 0.6208], ["O", 0.1921, 0.5243, 0.916], ["O", 0.4984, 0.5101, 0.6217], ["Sr", 0.6109, 0.6016, 0.8528], ["Sr", 0.3366, 0.7576, 0.817], ["O", 0.1028, 0.7346, 0.824], ["Si", 0.8709, 0.7401, 0.8945], ["Sr", 0.1718, 0.5543, 0.671], ["Sr", 0.3538, 0.9908, 0.6617], ["Si", 0.4824, 0.8153, 0.6348], ["O", 0.3521, 0.1614, 0.6229], ["O", 0.8742, 0.3041, 0.815], ["O", 0.8118, 0.7949, 0.8159], ["O", 0.4145, 0.7951, 0.9074], ["Sr", 0.7563, 0.365, 0.9136], ["Sr", 0.8471, 0.1847, 0.7012], ["O", 0.3996, 0.4339, 0.702], ["O", 0.1224, 0.7548, 0.7607], ["O", 0.635, 0.8282, 0.623], ["O", 0.81, 0.184, 0.6233], ["Si", 0.4961, 0.3271, 0.9528], ["O", 0.9996, 0.7562, 0.8723], ["O", 0.6944, 0.1348, 0.7764], ["O", 0.2275, 0.1662, 0.7208], ["O", 0.2838, 0.9118, 0.7151], ["O", 0.1547, 0.8648, 0.9666], ["O", 0.6091, 0.5319, 0.744], ["O", 0.5011, 0.0035, 0.9622], ["O", 0.0573, 0.2911, 0.8533], ["Si", 0.6776, 0.2448, 0.755], ["O", 0.0151, 0.694, 0.6656], ["O", 0.7604, 0.5719, 0.8978], ["O", 0.4912, 0.4693, 0.9648], ["O", 0.3413, 0.6746, 0.6197], ["O", 0.1547, 0.8208, 0.6198], ["Si", 0.3121, 0.6467, 0.8912], ["O", 0.825, 0.3411, 0.7376], ["Sr", 0.8425, 0.5289, 0.7044], ["Si", 0.0136, 0.7621, 0.9467], ["Si", 0.5341, 0.1235, 0.8588], ["O", 0.5619, 0.7794, 0.8296], ["O", 0.6402, 0.8228, 0.7748], ["Si", 0.25, 0.1608, 0.7554], ["O", 0.612, 0.1752, 0.6652], ["O", 0.4852, 0.9612, 0.6202], ["O", 0.1986, 0.0914, 0.8306], ["O", 0.9867, 0.1534, 0.9175], ["O", 0.0153, 0.4841, 0.965], ["O", 0.1016, 0.622, 0.7141], ["O", 0.795, 0.0263, 0.8143], ["Si", 0.0158, 0.3958, 0.8363], ["Si", 0.0071, 0.6783, 0.6323], ["O", 0.5492, 0.1381, 0.7319], ["Sr", 0.0916, 0.5101, 0.7622], ["Si", 0.398, 0.991, 0.7415], ["O", 0.3785, 0.5545, 0.8772], ["O", 0.2259, 0.227, 0.6676]]}, "definitions": "The barrier for holes is the channel's valence edge less the insulator's, and that for electrons is the insulator's conduction edge less the channel's. By our own rule, the glass's valence edge passes over one filled level for every 20 anions, which in oxides usually puts it 0.2 to 0.7 eV under the highest, and with nitrogen can put it further. Its conduction edge passes over up to as many empty levels that are spread over fewer than ten atoms.", "run_times": ["r²SCAN and HSE06 on the channel's crystal (8 atoms): 8 s on 16 vCPUs (Intel Xeon).", "melt, quench and vibrations of the glass with PET-MAD, 6 runs (112 atoms): 1,061 to 1,990 s each on 4 vCPUs (AMD EPYC, Intel Xeon).", "r²SCAN relaxation of the glass in the DFT code, 6 runs (112 atoms): 178 to 519 s each on 16 vCPUs (AMD EPYC, Intel Xeon).", "levels of the glass in the DFT code, once with HSE06 and twice with dielectric-dependent PBE0, 6 runs (112 atoms): 252 to 807 s each on 16 vCPUs (AMD EPYC).", "melt and quench of the insulator on the channel with PET-MAD, 10 runs (284 atoms): 754 to 1,979 s each on 16 vCPUs (AMD EPYC, Intel Xeon).", "r²SCAN relaxation of the stack in the DFT code, 10 runs (380 atoms): 244 to 595 s each on 16 vCPUs (AMD EPYC, Intel Xeon)."]}